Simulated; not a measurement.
{"formula": "Fe2HfF8", "space_group": "I-42m", "property": "magnetic ground state among collinear orders", "method": {"name": "r²SCAN+U (U = 2.5 eV on Fe)", "program": "dft", "known_error": "On oxides and halides with a U in our tests, it told rightly whether a magnet has a net moment or is an antiferromagnet in 158 of 184, missed measured ordered moments by 0.3 μB on average, and gave an order to 10 of 11 that really have none. Its competing phases and elements may have used any of our builds. Put on one zero, their energies agreed within 0.13 meV per atom in nine of ten, but about one magnetic run in fifty ended in another state."}, "notes": ["The moments are spins alone, and a site's is that within a sphere whose radius is about 0.4 of its atom's shortest bond.", "The values with spin–orbit coupling rest on a further run, with no atom moved and the spins started along c. All the others leave it out.", "In our tests on five chlorides and bromides, the gap in r²SCAN with a U was up to 1.5 eV too narrow. We have tested no fluoride, whose gap may be several eV too narrow."], "caution": "Some of these results are doubtful; see the notes after them.", "structure": {"cell": {"a": 4.954, "c": 10.591}, "sites": [["Fe", "4e", 0, 0, 0.3236], ["Hf", "2a", 0, 0, 0], ["F", "8i", 0.186, 0.186, 0.1694], ["F", "8i", 0.2294, 0.2294, 0.4363]], "relaxed_in": "r²SCAN+U (U = 2.5 eV on Fe)", "starting_structure": "a calculated one from the Open Quantum Materials Database"}, "values": {"magnetic_order": "antiferromagnetic", "kind_of_order_is_decided_in_this_method": true, "net_moment_μB_per_formula_unit": 0.0, "site_moments_μB": {"Fe": [3.46, -3.46]}, "with_spin_orbit": {"sizes_of_spin_moments_μB": {"Fe": 3.46}}, "without_it_on_the_same_k_points": {"sizes_of_spin_moments_μB": {"Fe": 3.46}}, "list_of_orders": [{"order": "spins opposed in none of the Fe–Fe pairs at 3.74 Å, all at 3.83 Å and none at 4.95 Å", "energy_meV_per_magnetic_atom": -4.7}, {"order": "the ground state's order (spins opposed in all of the Fe–Fe pairs at 3.74 Å, all at 3.83 Å and none at 4.95 Å)", "energy_meV_per_magnetic_atom": -4.6}, {"order": "spins opposed in all of the Fe–Fe pairs at 3.74 Å, half at 3.83 Å and half at 4.95 Å", "energy_meV_per_magnetic_atom": -2.8}, {"order": "spins opposed in none of the Fe–Fe pairs at 3.74 Å, half at 3.83 Å and half at 4.95 Å", "energy_meV_per_magnetic_atom": -2.8}, {"order": "parallel spins", "energy_meV_per_magnetic_atom": 0}]}, "ground_state": {"method": "r²SCAN+U", "program": "dft", "energy_above_hull_meV_per_atom": 9}, "notes_on_the_results": {"notes": ["By their coarse meshes of k-points, the list's energies can be several meV off.", "The crystal's relaxation began in space group I-4 with 11 atoms in the primitive cell, and ended within 0.03 Å of the higher symmetry of space group I-42m.", "Spins are opposed in all of the Fe–Fe pairs at 3.74 Å and in all at 3.83 Å. The spins form alternating (101) layers, 1.6 to 2.9 Å apart.", "No state is clearly lower than this one, of those found from nine collinear starts. The list's distances and energies, per Fe, are from rougher runs with fewer k-points, on the structure relaxed from parallel spins. With the two compared states relaxed and with the full k-points, this state lies 4.7 meV per Fe below parallel spins. The list leaves out further states, from −2.5 up.", "The electrons with a U may settle in several states, and this is the lowest that a search found in this cell."]}}